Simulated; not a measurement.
{"formula": "Cs4AuHCl2", "space_group": "P2/m", "property": "effective masses", "method": {"name": "r²SCAN+rVV10 without spin–orbit coupling or phonons, as the bare bands' conductivity masses, averaged over each edge's carriers at 300 K", "program": "The DFT code and BoltzTraP2 26.3.1", "known_error": "We have no test on bands as narrow as its holes', whose masses depend strongly on the functional, and whose real carriers often hop as small polarons, while in our tests the electrons' masses of 12 semiconductors were 8% off HSE06's."}, "notes": ["A carrier's mass is the harmonic mean over directions.", "The distance to the next band is the least at one k-point, among the states within 0.1 eV of the edge.", "A density-of-states mass gives the effective density of states at 300 K, and can lie under the conductivity mass where a band isn't parabolic.", "Spin–orbit coupling on its heavy atoms can change the masses markedly.", "Values are capped at 50 mₑ. A heavier mass is only rough, and the interpolation's noise can make it far too light.", "Coordinates of k are in the reciprocal axes of the conventional cell.", "The remaining notes are on the crystal's structure and ground state.", "In our tests on compounds of Rh, Ir, Pd, Pt or Au with oxygen or a halogen, the gap in r²SCAN+rVV10 was typically 30 to 50% narrower than HSE06's, which may itself be too wide."], "values": {"electron_mass_mₑ": 0.56, "electron_masses_by_direction_mₑ": {"at 9° from [10−1]": 0.73, "across that direction": 0.5}, "electron_density_of_states_mass_mₑ": 0.55, "effective_density_of_conduction_states_at_300_K_per_cm3": 1e+19, "conduction_bottom_at": "zone-boundary point k = (0.5, 0, 0)", "distance_to_the_next_conduction_band_eV": 0.33, "hole_mass_mₑ": 15, "hole_masses_by_direction_mₑ": {"along b": 6.8, "at 3° from [10−1]": 26, "at 3° from [101]": "over 50"}, "hole_density_of_states_mass_mₑ": 11, "effective_density_of_valence_states_at_300_K_per_cm3": 8.7e+20, "valence_top_at": "zone-boundary point k = (0, 0.5, 0.5)", "distance_to_the_next_valence_band_eV": 0.83}, "structure": {"cell": {"a": 8.451, "b": 4.844, "c": 8.431, "beta": 109.24}, "sites": [["Cs", "2m", 0.2417, 0, 0.7354], ["Cs", "2n", 0.2504, 0.5, 0.2636], ["Au", "1a", 0, 0, 0], ["H", "1f", 0, 0.5, 0.5], ["Cl", "1e", 0.5, 0.5, 0], ["Cl", "1g", 0.5, 0, 0.5]], "relaxed_in": "r²SCAN+rVV10", "starting_structure": "a calculated one from the Alexandria database"}, "ground_state": {"method": "r²SCAN+rVV10", "program": "dft", "energy_above_hull_meV_per_atom": 68, "magnetic_order": "none"}, "notes_on_the_results": {"notes": ["Holes, whose edge lies at the zone-boundary point k = (0, 0.5, 0.5): 6.77 mₑ along b, 26.4 at 3° from [10−1] and 56 at 3° from [101], with a harmonic mean of 14.7. Their density-of-states mass, with all bands and valleys, is 10.6 mₑ. At the edge's own wavevector, the next band lies 0.83 eV lower. Among the states within 0.1 eV of the edge, that vertical distance is no smaller."]}, "run_times": {"this_property": ["r²SCAN+rVV10 single point with band energies, 2 runs (8 atoms, 32 k-points): 12 s (bands at 46 k-points) and 18 s (bands at 35 k-points) on 4 vCPUs (Intel Xeon).", "r²SCAN+rVV10 single point with band energies, 4 runs (8 atoms, 32 k-points): from 5 s (bands at 277 k-points) to 13 s (bands at 258 k-points) on 16 vCPUs, summing to 31 s.", "BoltzTraP2, band interpolation and Boltzmann transport (8 atoms, 3 bands, 584 irreducible k-points): 18 s on 4 vCPUs (AMD EPYC).", "Together these used 11 vCPU-minutes."]}}